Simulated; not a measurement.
{"formula": "TiCo5Ga2", "space_group": "I4/mmm", "property": "electric field gradients and quadrupole couplings", "method": {"name": "r²SCAN", "program": "dft", "known_error": "In our tests on 74 crystals, none a known magnet or with a U, 83 quadrupole couplings lay typically 10% from the measured ones, but small ones can be far off, and in four salts with nearly degenerate d orbitals Fe's Mössbauer splittings were mostly 1.6 to 3 times too large."}, "notes": ["The gradients are for atoms at rest. Vzz is the tensor's principal value of largest size. A coupling is the size of eQVzz/h, for the isotope's tabulated quadrupole moment Q (Stone, IAEA, INDC(NDS)-0833, 2021). A site's number counts its element's sites in the structure's order.", "The gradients are those of the magnetic state, whose order, uneven filling of the orbitals or slight distortion can give a site a gradient or an asymmetry that the structure's symmetry forbids. Where it makes a site's atoms differ, the largest is given. An NQR line leaves out the hyperfine field of that order, which would split it.", "The remaining notes are on the crystal's structure and ground state.", "r²SCAN puts the magnetic metals Cr, Fe and Co too low in energy beside many of their compounds, so one that has been made can seem unstable, most of all where that element is among its competing phases.", "r²SCAN can give a metal moments that are too large, or that the real one lacks, and can choose the wrong order."], "caution": "Some of these results are doubtful; see the notes after them.", "structure": {"cell": {"a": 4.091, "c": 11.455}, "sites": [["Ti", "2a", 0, 0, 0], ["Co", "2b", 0, 0, 0.5], ["Co", "8g", 0, 0.5, 0.1218], ["Ga", "4e", 0, 0, 0.2531]], "relaxed_in": "r²SCAN", "starting_structure": "a calculated one from the Alexandria database"}, "values": {"sites": {"Ti": {"Vzz_1e21_V_per_m2": 1.21, "asymmetry": 0.0, "isotope": "49Ti", "quadrupole_coupling_size_MHz": 7.25, "highest_NQR_line_MHz": 1.55}, "Co1": {"Vzz_1e21_V_per_m2": 2.49, "asymmetry": 0.0, "isotope": "59Co", "quadrupole_coupling_size_MHz": 25.3, "highest_NQR_line_MHz": 5.41}, "Co2": {"Vzz_1e21_V_per_m2": -3.3, "asymmetry": 0.34, "isotope": "59Co", "quadrupole_coupling_size_MHz": 33.5, "highest_NQR_line_MHz": 7.09}, "Ga": {"Vzz_1e21_V_per_m2": -3.58, "asymmetry": 0.0, "Vzz_axis": "along c", "isotope": "69Ga", "quadrupole_coupling_size_MHz": 14.8, "highest_NQR_line_MHz": 7.4}}}, "ground_state": {"method": "r²SCAN", "program": "dft", "energy_above_hull_meV_per_atom": 97, "magnetic_order": "ferromagnetic"}, "notes_on_the_results": {"notes": ["By Löwdin's projections, Ga's p orbital along the axis of Vzz holds 1.02 electrons, and the two across it 0.84 each on average. These counts move charge from anions to cations, so they compare only between sites with like neighbours, and to about 0.03 electron. In our tests an imbalance of under 0.2 electron followed the gradient poorly.", "At Ti, Co1 and Co2, a coarser mesh of k-points may change the gradient by up to a quarter, or by 0.04 × 10²¹ V/m² where it is small."]}, "run_times": {"this_property": ["r²SCAN single point with electric field gradients, 2 runs (8 atoms, spin-polarised): 61 s (4,000 k-points) and 1.9 min (1,944 k-points) on 16 vCPUs.", "r²SCAN single point (8 atoms, 864 k-points, spin-polarised): 1.9 min on 4 vCPUs (Intel Xeon).", "Together these used 55 vCPU-minutes."]}}